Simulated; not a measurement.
{"formula": "Pr2Co2I", "space_group": "P6_3/mmc", "property": "magnetic moments under pressure", "method": {"name": "r²SCAN+rVV10, from cells of slightly less and more volume with the shape and atoms relaxed, at 0 K", "program": "our DFT code", "known_error": "In our tests of r²SCAN on three strongly magnetic metals, the net moment's fall with pressure was within 12% of the measured one in two of them, but three times too small in YFe₂, and in 29 crystals whose d ln m/d ln V was 1 or more, another meta-GGA found no magnetic order in half, and typically differed by a factor of two in the rest; none of those tests used our PAW files with 4f in the core."}, "notes": ["The values leave out spin–orbit coupling.", "The remaining notes are on the crystal's structure and ground state.", "Pr is calculated as trivalent, with its 4f electrons held in the core, so their moment and levels are left out. Its PAW file is pslibrary's, regenerated with an added f projector that was set by agreement with VASP.", "The ground state's values with spin–orbit coupling are our DFT code's without it, plus the changes that VASP finds in r²SCAN, since our DFT code can't add it with our PAW files that hold 4f electrons in the core.", "r²SCAN+rVV10 can give a metal moments that are too large, or that the real one lacks, and can choose the wrong order."], "caution": "The crystal's structure or ground state is in some doubt; see the notes after the results.", "structure": {"cell": {"a": 4.057, "c": 17.661}, "sites": [["Pr", "4e", 0, 0, 0.1072], ["Co", "4f", "1/3", "2/3", 0.5025], ["I", "2c", "1/3", "2/3", 0.25]], "relaxed_in": "r²SCAN+rVV10", "starting_structure": "a calculated one from the Materials Project"}, "values": {"log_moment_slope_with_log_volume": 0.63, "hydrostatic_bulk_modulus_GPa": 58.5}, "ground_state": {"method": "r²SCAN+rVV10", "program": "our DFT code", "energy_above_hull_meV_per_atom": 0, "magnetic_order_without_4f_moments": "ferromagnetic", "kind_of_order_is_decided_in_this_method": false}, "notes_on_the_results": {"notes": ["With 2% less and more volume (steps of 0.02 in ln V), and the shape and atoms relaxed, in the same magnetic order, the pressure changes by +1.23 and −1.11 GPa, which is a bulk modulus of 58.5 GPa. Each 1% of volume changes a by 0.31% and c by 0.37%.", "The integral of the spin density's size, which is 0.88 μB per atom, changes by −1.31% when squeezed and by +1.21% when stretched, so d ln m/d ln V is 0.63. The net moment changes by −0.026 and +0.037 μB per formula unit.", "The remaining notes are on the crystal's structure and ground state.", "The magnetic order is undecided, since the lowest states are too close to rank with confidence."]}, "run_times": {"this_property": ["Our DFT code, r²SCAN+rVV10 relaxation in a fixed cell, 5 runs (10 atoms, 432 k-points, spin-polarised): from 24 s (2 steps) to 34 s (3 steps) on 16 vCPUs (AMD EPYC), summing to 2.4 min."]}}